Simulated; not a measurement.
{"formula": "Ca2Ge", "space_group": "Fm-3m", "property": "self-trapping of a carrier as a small polaron", "of": {"carrier": "electron"}, "method": {"name": "r²SCAN supercell at one k-point, searched from several distortions in PBEsol, with the carrier's self-interaction avoided by taking its energy from an orbital of the distorted, neutral cell and its forces from a run with a twentieth of it", "program": "VASP 6.6.1, with our DFT code for the permittivities", "known_error": "In 34 cases in oxides and halides, of which only three were free holes, it agreed with measurement on whether a carrier traps itself."}, "notes": ["A starting distortion around a single atom was calculated for Ca, and for no other element."], "values": {"trapping_energy_eV": 0.0}, "structure": {"cell": {"a": 7.172}, "sites": [["Ca", "8c", 0.25, 0.25, 0.25], ["Ge", "4a", 0, 0, 0]], "relaxed_in": "r²SCAN", "starting_structure": "a calculated one from the Materials Project"}, "ground_state": {"method": "r²SCAN", "program": "our DFT code", "energy_above_hull_meV_per_atom": 0, "magnetic_order": "none"}, "notes_on_the_results": {"notes": ["The supercell has 48 atoms, and its images lie 12.4 Å apart. In that cell, at one mean-value k-point, away from Γ, VASP relaxed two starting distortions with PBEsol, in which none bound the electron, and then the likeliest of them with r²SCAN. In r²SCAN, at that k-point, the undistorted cell's lowest empty orbital is 77% on Ca and 23% on Ge, counting only what lies within spheres about the atoms, which would miss much of it if it is s-like.", "No self-trapped electron was found. From the likeliest starting structure it spread too far to count as localised in both functionals, even when the forces that it exerts on the atoms were artificially increased. So the trapping energy is given as 0. A large polaron, wider than the cell, isn't ruled out.", "The remaining notes are on the crystal's structure and ground state.", "At its size, the gap in r²SCAN is typically 20 to 40% too narrow, by our tests, and can be under half the real one."]}, "run_times": {"this_property": ["Our DFT code, r²SCAN single point (3 atoms, 5×5×5 k-mesh): 4 s on 4 vCPUs (Intel Xeon).", "Our DFT code, r²SCAN DFPT Γ-point phonons, permittivity and Born charges with their ground state (3 atoms, 6×6×6 k-mesh, further k-points of its own for the field's response): 25 s on 4 vCPUs (Intel Xeon)."]}}